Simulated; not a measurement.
{"formula": "Ca3Au2Pb", "space_group": "P4/mmm", "property": "band gap", "method": {"name": "HSE06, without phonons or spin–orbit coupling", "program": "dft", "known_error": "In our tests HSE06 closed several narrow gaps, of up to 0.3 eV, and an optical one of 0.75 eV. A zero can also be false where the real crystal has a lower symmetry."}, "values": {"band_gap_eV": 0.0, "band_gap_with_spin_orbit_eV": null}, "structure": {"cell": {"a": 3.643, "c": 11.517}, "sites": [["Ca", "1a", 0, 0, 0], ["Ca", "2g", 0, 0, 0.3098], ["Au", "2h", 0.5, 0.5, 0.1568], ["Pb", "1d", 0.5, 0.5, 0.5]], "relaxed_in": "r²SCAN", "starting_structure": "a calculated one from the Alexandria database"}, "ground_state": {"method": "r²SCAN", "program": "dft", "energy_above_hull_meV_per_atom": 12, "band_gap_eV": 0.0, "band_gap_with_spin_orbit_eV": 0.0, "magnetic_order": "none"}, "notes_on_the_results": {"notes": ["HSE06 with spin–orbit coupling wasn't run, since so plain a metal would have no gap with it either."]}, "run_times": {"this_property": ["HSE06 single point with band energies (6 atoms, 128 k-points, bands at 5 k-points): 37 s on 16 vCPUs (Intel Xeon)."]}}